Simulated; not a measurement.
{"formula": "MoPd9Au2", "space_group": "P4/mmm", "property": "Bader charges", "method": {"name": "r²SCAN, with Bader's analysis of the density", "program": "our DFT code", "known_error": "In our tests on over 100 crystals, our DFT code's and VASP's mean charges of an element differed by 0.01 e in the median, and by about 0.3 e at most, in perchlorates, where our DFT code's match a calculation with all the electrons."}, "notes": ["Sites are numbered by element in the order of the structure's list, and are given only where an element's atoms differ by 0.05 e or more.", "A Bader charge is not an oxidation state: in a salt it's usually smaller, and in an alloy it also counts how the atoms share the space.", "Our own script averages the atoms' charges, and gives any maximum of the density on a bond between two like atoms of a non-metal or metalloid to those atoms.", "Electrons between the atoms, as in an electride, count as an atom's unless the density has a maximum there.", "The values leave out spin–orbit coupling."], "caution": "The crystal's structure or ground state is in some doubt; see the notes after the results.", "values": {"mean_charges_e": {"Mo": 1.11, "Pd": -0.08, "Au": -0.19}, "charges_of_unlike_sites_e": {"Pd1": -0.26, "Pd2": 0.04, "Pd3": 0.02, "Pd4": -0.15}, "mean_basin_volumes_Å3": {"Mo": 13.2, "Pd": 15.1, "Au": 17.5}}, "structure": {"cell": {"a": 3.931, "c": 11.906}, "sites": [["Mo", "1a", 0, 0, 0], ["Pd", "1c", 0.5, 0.5, 0], ["Pd", "2e", 0, 0.5, 0.5], ["Pd", "2h", 0.5, 0.5, 0.3274], ["Pd", "4i", 0, 0.5, 0.1568], ["Au", "2g", 0, 0, 0.332]], "relaxed_in": "r²SCAN", "starting_structure": "a calculated one from the Alexandria database"}, "ground_state": {"method": "r²SCAN", "program": "our DFT code", "energy_above_hull_meV_per_atom": 25, "magnetic_order": "antiferromagnetic", "kind_of_order_is_decided_in_this_method": false}, "notes_on_the_results": {"notes": ["The remaining notes are on the crystal's structure and ground state.", "The magnetic order is undecided, since the lowest states are too close to rank with confidence. DFT often gives a metal weak moments that the real one lacks, so this one's may not be real."]}, "run_times": {"this_property": ["Our DFT code, r²SCAN single point with Bader charges (24 atoms, 400 k-points, spin-polarised): 2.2 min on 16 vCPUs (AMD EPYC)."]}}